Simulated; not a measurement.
{"formula": "Cu6Au3Ge", "space_group": "P2_1/m", "property": "orbital make-up of the electronic states", "method": {"name": "r²SCAN, with Löwdin's projections of the states", "program": "our DFT code", "known_error": "In our tests on 61 crystals, our DFT code and VASP agreed within 0.05 eV on a centre and 1 point on a share nine times in ten, but another choice of orbitals often changes a share by 10 to 60% of itself, and typically moves a centre by 0.1 eV, or by 0.3 for an early metal's d and 0.7 for a metal's p."}, "notes": ["Our DFT code projects the states on free atoms' orbitals, made orthogonal by Löwdin's method, and our own script averages over energy, so counts and shares are approximate.", "A shell's centre is the mean energy of the middle 80% of its filled states, over all its element's atoms, and its marks are the means around their 10% and 90% points. Its count includes its share of the bonds, so a formally empty shell has one too.", "Energies are from the Fermi level, and states are counted down to −12 eV, or −17 for Ge 4s and Ge 4p. A shell may have gaps between its marks, so its centre is a mean and needn't be a level. Weight in a distant band can pull a mark far out, and the centre too.", "Densities of states are of both spins, and are converged to about 5%, except beside narrow peaks and in dips. Those at the Fermi level are averaged over about 0.1 eV, so beside a steep edge they take in its tail.", "These states are calculated without spin–orbit coupling, which would split Au 5d."], "caution": "Some of these results are doubtful; see the notes after them.", "structure": {"cell": {"a": 7.148, "b": 4.411, "c": 9.411, "beta": 111.54}, "sites": [["Cu", "2e", -0.0009, 0.25, 0.3205], ["Cu", "2e", 0.1879, 0.25, 0.1315], ["Cu", "2e", 0.387, 0.25, 0.9266], ["Cu", "2e", 0.6002, 0.25, 0.7232], ["Cu", "2e", 0.7817, 0.25, 0.5381], ["Cu", "2e", 0.9936, 0.25, 0.8298], ["Au", "2e", 0.1725, 0.25, 0.6221], ["Au", "2e", 0.5829, 0.25, 0.225], ["Au", "2e", 0.7942, 0.25, 0.0207], ["Ge", "2e", 0.3786, 0.25, 0.4207]], "relaxed_in": "r²SCAN", "starting_structure": "a calculated one from the Alexandria database"}, "values": {"filled_shells": {"Cu 3d": {"electrons_per_atom": 9.8, "centre_eV": -2.85, "lower_mark_eV": -4.6, "upper_mark_eV": -1.8}, "Au 5d": {"electrons_per_atom": 9.7, "centre_eV": -4.98, "lower_mark_eV": -6.5, "upper_mark_eV": -2.4}, "Ge 4s": {"electrons_per_atom": 1.6, "centre_eV": -8.72, "lower_mark_eV": -12.0, "upper_mark_eV": -1.4}, "Ge 4p": {"electrons_per_atom": 3.1, "centre_eV": -4.52, "lower_mark_eV": -8.2, "upper_mark_eV": -0.8}}, "states_at_the_fermi_level_per_eV_per_atom": 0.28, "mean_states_per_eV_per_atom_in_ranges_from_the_fermi_level": {"−1.5 to 0 eV": 0.35, "−0.3 to 0 eV": 0.28, "0 to 0.3 eV": 0.28, "0 to 1.5 eV": 0.26}, "shares_at_the_fermi_level_percent": {"Cu 3d": 20, "Ge 4p": 13, "Au 5d": 8, "Ge 4s": 3, "the rest": 54}, "states_at_the_fermi_level_per_eV_per_atom_of_its_element": {"Cu 3d": 0.096, "Au 5d": 0.08, "Ge 4s": 0.092, "Ge 4p": 0.38}}, "ground_state": {"method": "r²SCAN", "program": "our DFT code", "energy_above_hull_meV_per_atom": 43, "magnetic_order": "none"}, "notes_on_the_results": {"notes": ["Within 1.5 eV of the Fermi level the density of states, per eV and atom and averaged over about 0.1 eV, is highest (0.55) at the lower end of that range. Within 1.5 eV of the Fermi level it is lowest (0.24) at +1.00 eV.", "The rest of the states lies in shells that aren't named, such as most elements' outer s, or in no orbital, as between the atoms. At the Fermi level it is so large that the named shells are a poor description. Most metals' empty p shells aren't projected on, so their neighbours' counts and shares take in part of that weight."]}, "run_times": {"this_property": ["Our DFT code, r²SCAN single point with density of states (20 atoms, 192 k-points, 1,200-point k-mesh for the density of states): 2.7 min on 16 vCPUs (Intel Xeon)."]}}